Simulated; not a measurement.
{"formula": "KSiF6", "space_group": "R-3m", "property": "magnetic ordering temperature, exchange couplings and magnons", "method": {"name": "r²SCAN linear response, with a classical Monte Carlo", "program": "The DFT code and UppASD 6.0.2"}, "notes": ["These values belong to the calculated collinear order, which may well not be the real one, and another order would have others.", "The spins are turned slightly, with all the electrons free to relax, and the energy is mapped on E = −Σ J e·e over pairs of unit vectors, so a positive J favours parallel spins.", "The Curie–Weiss temperature is much rougher than an ordering temperature, and can have the wrong sign where couplings compete.", "A coupling's neighbours are the number of such pairs that an atom of its first site has, on average.", "The remaining notes are on the crystal's structure and ground state.", "r²SCAN can give a metal moments that are too large, or that the real one lacks, and can choose the wrong order."], "caution": "Some of these results are doubtful; see the notes after them.", "values": {"curie_temperature_K": 62, "mean_field_temperature_K": 177, "curie_weiss_temperature_K": 177, "model_keeps_the_order": true, "magnon_bandwidth_meV": 877, "spin_wave_stiffness_meV_Å2": 173, "exchange_stiffness_pJ_per_m": 0.65, "mean_spins_with_what_they_induce_μB": {"F": 0.17}, "chief_couplings": [{"pair": "F–F", "distance_Å": 2.37, "neighbours": 2, "J_meV": 8.9}, {"pair": "F–F", "distance_Å": 2.39, "neighbours": 2, "J_meV": 4.2}, {"pair": "F–F", "distance_Å": 2.81, "neighbours": 2, "J_meV": 4.1}, {"pair": "F–F", "distance_Å": 3.13, "neighbours": 1, "J_meV": -0.03}, {"pair": "F–F", "distance_Å": 3.36, "neighbours": 1, "J_meV": 14.2}, {"pair": "F–F", "distance_Å": 3.39, "neighbours": 4, "J_meV": -0.24}, {"pair": "F–F", "distance_Å": 3.68, "neighbours": 2, "J_meV": -0.7}, {"pair": "F–F", "distance_Å": 4.99, "neighbours": 4, "J_meV": 0.39}]}, "structure": {"cell": {"a": 7.185, "c": 7.133}, "sites": [["K", "3a", 0, 0, 0], ["Si", "3b", 0, 0, 0.5], ["F", "18h", 0.1097, 0.8903, 0.6378]], "relaxed_in": "r²SCAN", "starting_structure": "a calculated one from the Alexandria database"}, "ground_state": {"method": "r²SCAN", "program": "dft", "energy_above_hull_meV_per_atom": 69, "magnetic_order": "ferromagnetic", "kind_of_order_is_decided_in_this_method": false}, "notes_on_the_results": {"notes": ["No d or f shell in it has a moment of over 0.25 μB, so the model takes the atoms with the largest moments for its spins. Such moments needn't act as rigid spins, so its temperatures may be far off.", "An oxide or a halide without a gap is often a false metal, whose couplings can be far from the real crystal's.", "In this calculation it is a metal.", "All of one atom's couplings add up to: F +45.6 meV. The model fades them out between 12 and 24 Å, and each sum is of the faded ones, though the chief couplings are given whole.", "In the model this order is stable against every small turn, so no spiral, canting or other order lies lower.", "Moments this small change their size as they turn, which the model leaves out, so the temperatures may be wrong by a factor of two or more.", "The magnons are from linear spin-wave theory without anisotropy. Their stiffness is the geometric mean of three principal values that run from 110 to 210 meV Å². The higher magnons would be broadened by the electrons' spin flips. The model holds these small moments at a fixed size, so its magnons may be far off.", "The response is on a k-mesh of 1,008 points, with a smearing of 0.1 eV.", "A metal's distant couplings converge slowly. In our test on 142 metals of up to 16 atoms, by the force theorem, a k-mesh 1.5 times as fine, with the couplings faded out by 36 Å, changed the mean-field temperature by a median 1%. It changed those stiffnesses and magnon speeds that we would give as values by a median 3%, and one in ten by over 14%, and it reversed the order's stability against small turns in 9 of the metals.", "The remaining notes are on the crystal's structure and ground state.", "The magnetic order is undecided, since the lowest states are too close to rank with confidence.", "The crystal's carriers and moments are those of holes in its anions' p bands. A functional without exact exchange spreads such holes too far, and so can a hybrid on the same symmetric structure. A real crystal would probably trap them, on single anions or in bonds between two, and not be a magnetic metal."]}, "run_times": {"this_property": ["r²SCAN single point (8 atoms, 175 k-points, spin-polarised, light settings): 10 s on 4 vCPUs (Intel Xeon).", "r²SCAN single point with exchange couplings (8 atoms, 1,008 k-points, spin-polarised): 7.2 min on 4 vCPUs (Intel Xeon).", "UppASD, classical Heisenberg Monte Carlo temperature scan with the model's ground state and spin waves (6 spins and 9,852 couplings per cell, supercells of some thousands of spins): 5.0 min on 2 vCPUs (AMD EPYC).", "Together these used 39 vCPU-minutes."]}}